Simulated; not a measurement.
{"formula": "Sr3SnAs4", "space_group": "Pnma", "property": "Bader charges", "method": {"name": "r²SCAN+rVV10, with Bader's analysis of the density", "program": "our DFT code", "known_error": "In our tests on over 100 crystals, our DFT code's and VASP's mean charges of an element differed by 0.01 e in the median, and by about 0.3 e at most, in perchlorates, where our DFT code's match a calculation with all the electrons."}, "notes": ["Sites are numbered by element in the order of the structure's list, and are given only where an element's atoms differ by 0.05 e or more.", "A Bader charge is not an oxidation state: in a salt it's usually smaller, and in an alloy it also counts how the atoms share the space.", "Our own script averages the atoms' charges, and gives any maximum of the density on a bond between two like atoms of a non-metal or metalloid to those atoms.", "The values leave out spin–orbit coupling."], "caution": "The crystal's structure or ground state is in some doubt; see the notes after the results.", "structure": {"cell": {"a": 8.546, "b": 10.811, "c": 9.982}, "sites": [["Sr", "4c", 0.156, 0.25, 0.0903], ["Sr", "8d", 0.0514, 0.5536, 0.3102], ["Sn", "4c", 0.265, 0.25, 0.5425], ["As", "4c", 0.0205, 0.25, 0.3897], ["As", "4c", 0.1849, 0.25, 0.7879], ["As", "8d", 0.1304, 0.5327, 0.9603]], "relaxed_in": "r²SCAN+rVV10", "starting_structure": "a calculated one from the Alexandria database"}, "values": {"mean_charges_e": {"Sr": 1.43, "Sn": 0.6, "As": -1.23}, "charges_of_unlike_sites_e": {"As1": -1.53, "As2": -1.45, "As3": -0.96}, "mean_basin_volumes_Å3": {"Sr": 21.0, "Sn": 23.2, "As": 36.1}}, "ground_state": {"method": "r²SCAN+rVV10", "program": "our DFT code", "energy_above_hull_meV_per_atom": 83, "magnetic_order": "none"}, "notes_on_the_results": {"notes": ["The remaining notes are on the crystal's structure and ground state.", "At its size, the gap in r²SCAN+rVV10 is typically 20 to 40% too narrow, by our tests, and can be under half the real one."]}, "run_times": {"this_property": ["Our DFT code, r²SCAN+rVV10 single point with Bader charges (32 atoms, 54 k-points): 43 s on 16 vCPUs (Intel Xeon)."]}}